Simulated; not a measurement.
{"series": "Ti(cyclo[CCHCHCHCHCH])(C6H6)* → Ti(C6H6)* + cyclo[CCHCHCHCHCH]* (C6H6 is benzene, C6H6), on the clean faces of conductors", "what_changes": "the face", "about": "These values are gathered from the members' own records, and the series may have further members that aren't given here. A pair of members is compared in the methods that have both. The methods disagree on it if two put it in opposite orders, each by more than any stated margin, and it's otherwise too close to tell if one is within that margin. Signs are counted likewise. A percentage is null where the mean size is within the margin. Agreement between methods doesn't show that they're right.", "quantities": [{"quantity": "the reaction's energy, in eV", "methods_and_checks": ["Plane-wave PAW DFT. rev-vdW-DF2 made the structures and vibrations, from starts that learned potentials proposed, and r²SCAN+rVV10, optB88-vdW and RPBE are single points on those structures. optB88-vdW is close kin to rev-vdW-DF2, so their agreement shows little, and RPBE has no dispersion, so it binds large fragments too weakly. A star marks what is adsorbed. Each fragment is alone in its cell on a clean face, where a film that grows is crowded and rough. Energies are electronic, with no zero-point energy unless they say so. Against 9 binding energies of H, O and small molecules on Ru, Rh and Ir, derived from measurements, the mean absolute error was 0.33 eV (29% of the mean size) in rev-vdW-DF2, 0.49 (43%) in r²SCAN+rVV10, 0.33 (29%) in optB88-vdW and 0.29 (25%) in RPBE. In rev-vdW-DF2, all of them were too strong. RPBE's error is mostly that of NH₃ and two alkanes, which it binds too weakly or not at all. In rev-vdW-DF2, 7 differences between them of over 0.2 eV (0.61 on average) were 25% off, and 100% had the right sign. So rev-vdW-DF2 missed our pass mark (0.2 eV and 25%, with differences under 50% off and 85% right in sign). Trends between faces are barely tested. No measured case had a halogen, a precursor or a large ligand, or was on Mo or a compound. In all 26 whole reactions that were checked against tabulated enthalpies (of metal halides, carbonyls and RuO₄), all four methods put the way from the gaseous precursor to the film too far uphill, by a mean 1.6 to 1.9 eV a molecule (47% to 57% of the mean size). Their spread doesn't show this error, and how it's shared among the steps is unknown."], "members": [{"member": "Al₃Ti(110)", "rev-vdW-DF2": -0.35, "r²SCAN+rVV10": -0.42, "optB88-vdW": -0.33, "RPBE": -0.68}, {"member": "C49-TiSi₂(021)", "rev-vdW-DF2": -1.1, "r²SCAN+rVV10": -1.19, "optB88-vdW": -1.05, "RPBE": -1.27}, {"member": "C54-TiSi₂(111)", "rev-vdW-DF2": -0.99, "r²SCAN+rVV10": -1.03, "optB88-vdW": -0.93, "RPBE": -1.14}, {"member": "C54-TiSi₂(131)", "rev-vdW-DF2": -0.38, "r²SCAN+rVV10": -0.36, "optB88-vdW": -0.24, "RPBE": -0.13}, {"member": "TiN(100)", "rev-vdW-DF2": 1.29, "r²SCAN+rVV10": 1.3, "optB88-vdW": 1.27, "RPBE": 0.44}, {"member": "TiSi(210)", "note": "Ti(cyclo[CCHCHCHCHCH])(C6H6)* has a ring that lies on the slab, and holds its Ti by only one carbon, so it's well on the way to splitting.", "rev-vdW-DF2": 0.04, "r²SCAN+rVV10": -0.05, "optB88-vdW": -0.07, "RPBE": -0.43}, {"member": "Ti₅Si₃(0001)", "note": "Ti(cyclo[CCHCHCHCHCH])(C6H6)* has no spin in r²SCAN+rVV10, which would make the slab a stronger magnet. Its energy includes rev-vdW-DF2's change with spin less the clean slab's, of -0.03 eV. Ti(cyclo[CCHCHCHCHCH])(C6H6)* had the program's warning on its electronic state: changed order, uncompensated moments, unconfirmed state. Ti(C6H6)* has no spin in r²SCAN+rVV10, which would make the slab a stronger magnet. Its energy includes rev-vdW-DF2's change with spin less the clean slab's, of -0.04 eV. Ti(C6H6)* had the program's warning on its electronic state: unconfirmed state. cyclo[CCHCHCHCHCH]* has no spin in r²SCAN+rVV10, which would make the slab a stronger magnet. Its energy includes rev-vdW-DF2's change with spin less the clean slab's, of -0.02 eV. cyclo[CCHCHCHCHCH]* had the program's warning on its electronic state: unconfirmed state.", "rev-vdW-DF2": 0.23, "r²SCAN+rVV10": 0.27, "optB88-vdW": 0.25, "RPBE": 0.06}, {"member": "γ-TiAl(110)", "note": "Ti(C6H6)* has a moment, but r²SCAN+rVV10 would make the whole slab a magnet. So that method ran without spin, and its energy includes rev-vdW-DF2's change with spin, of -0.01 eV. Ti(C6H6)* has a moment in RPBE that differs from rev-vdW-DF2's by over 2 μB, so that energy may include the slab's own magnetism.", "rev-vdW-DF2": -0.19, "r²SCAN+rVV10": -0.13, "optB88-vdW": -0.17, "RPBE": -0.4}], "agreement": {"margin": 0.05, "all methods but RPBE": {"on_each_member's_sign": {"agree": 7, "disagree": 0, "too_close_to_tell": 1}, "on_each_pair's_order": {"agree": 27, "disagree": 0, "too_close_to_tell": 1}}, "all methods": {"on_each_member's_sign": {"agree": 7, "disagree": 0, "too_close_to_tell": 1}, "on_each_pair's_order": {"agree": 24, "disagree": 2, "too_close_to_tell": 2}}, "r²SCAN+rVV10 against rev-vdW-DF2": {"on_each_member's_sign": {"agree": 7, "disagree": 0, "too_close_to_tell": 1}, "on_each_pair's_order": {"agree": 27, "disagree": 0, "too_close_to_tell": 1}, "mean_difference": -0.02, "mean_absolute_difference_as_percent_of_the_mean_size": 9.2, "mean_absolute_difference_in_changes_between_members_as_percent_of_their_mean_size": 8.3}, "optB88-vdW against rev-vdW-DF2": {"on_each_member's_sign": {"agree": 7, "disagree": 0, "too_close_to_tell": 1}, "on_each_pair's_order": {"agree": 27, "disagree": 0, "too_close_to_tell": 1}, "mean_difference": 0.0225, "mean_absolute_difference_as_percent_of_the_mean_size": 9.6, "mean_absolute_difference_in_changes_between_members_as_percent_of_their_mean_size": 9.2}, "RPBE against rev-vdW-DF2": {"on_each_member's_sign": {"agree": 7, "disagree": 0, "too_close_to_tell": 1}, "on_each_pair's_order": {"agree": 24, "disagree": 2, "too_close_to_tell": 2}, "mean_difference": -0.263, "mean_absolute_difference_as_percent_of_the_mean_size": 56.9, "mean_absolute_difference_in_changes_between_members_as_percent_of_their_mean_size": 40.5}}}, {"quantity": "the barrier, as the rise from the reactants to the highest of them, the top and the products, in eV", "methods_and_checks": ["Plane-wave PAW DFT. rev-vdW-DF2 made the structures and vibrations, from starts that learned potentials proposed, and r²SCAN+rVV10, optB88-vdW and RPBE are single points on those structures. optB88-vdW is close kin to rev-vdW-DF2, so their agreement shows little, and RPBE has no dispersion, so it binds large fragments too weakly. A star marks what is adsorbed. Each fragment is alone in its cell on a clean face, where a film that grows is crowded and rough. Energies are electronic, with no zero-point energy unless they say so. Against 15 barriers of small molecules on Ru, Rh, Ir and NiAl, derived from measurements (three are those of functionals that match molecular beams, one of them RPBE), the mean absolute error was 0.41 eV (46% of the mean size) in rev-vdW-DF2, 0.50 (55%) in r²SCAN+rVV10, 0.35 (39%) in optB88-vdW and 0.16 (18%) in RPBE. On average rev-vdW-DF2 put the 7 from the gas 0.56 eV (77%) too low, the 5 splittings on the surface 0.29 eV (31%) too low and the 3 recombinations 0.28 eV (22%) too high. In rev-vdW-DF2, 29 differences between them of over 0.2 eV (0.87 on average) were 58% off, and 86% had the right sign. So rev-vdW-DF2 missed our pass mark (0.2 eV and 25%, with differences under 50% off and 85% right in sign). RPBE met it. Trends between faces are barely tested. No measured case had a halogen, a precursor or a large ligand, or was on Mo or a silicide. In all 26 whole reactions that were checked against tabulated enthalpies (of metal halides, carbonyls and RuO₄), all four methods put the way from the gaseous precursor to the film too far uphill, by a mean 1.6 to 1.9 eV a molecule (47% to 57% of the mean size). Their spread doesn't show this error, and how it's shared among the steps is unknown."], "members": [{"member": "Al₃Ti(110)", "rev-vdW-DF2": 0.1, "r²SCAN+rVV10": 0.08, "optB88-vdW": 0.1, "RPBE": 0.0}, {"member": "C49-TiSi₂(021)", "r²SCAN+rVV10": 0.5, "optB88-vdW": 0.45, "RPBE": 0.27}, {"member": "C54-TiSi₂(111)", "note": "On a rigid slab the saddle has no imaginary mode, so its lowest one is left out of the rates.", "rev-vdW-DF2": 0.35, "r²SCAN+rVV10": 0.39, "optB88-vdW": 0.28, "RPBE": 0.17}, {"member": "C54-TiSi₂(131)", "rev-vdW-DF2": 0.76, "r²SCAN+rVV10": 0.83, "optB88-vdW": 0.8, "RPBE": 0.69}, {"member": "TiN(100)", "rev-vdW-DF2": 1.35, "r²SCAN+rVV10": 1.32, "optB88-vdW": 1.31, "RPBE": 0.74}, {"member": "TiSi(210)", "note": "Ti(cyclo[CCHCHCHCHCH])(C6H6)* has a ring that lies on the slab, and holds its Ti by only one carbon, so it's well on the way to splitting. On a rigid slab the saddle has no imaginary mode, so its lowest one is left out of the rates.", "rev-vdW-DF2": 0.35, "r²SCAN+rVV10": 0.35, "optB88-vdW": 0.32, "RPBE": 0.31}, {"member": "Ti₅Si₃(0001)", "note": "Ti(cyclo[CCHCHCHCHCH])(C6H6)* has no spin in r²SCAN+rVV10, which would make the slab a stronger magnet. Its energy includes rev-vdW-DF2's change with spin less the clean slab's, of -0.03 eV. Ti(cyclo[CCHCHCHCHCH])(C6H6)* had the program's warning on its electronic state: changed order, uncompensated moments, unconfirmed state. Ti(C6H6)* has no spin in r²SCAN+rVV10, which would make the slab a stronger magnet. Its energy includes rev-vdW-DF2's change with spin less the clean slab's, of -0.04 eV. Ti(C6H6)* had the program's warning on its electronic state: unconfirmed state. cyclo[CCHCHCHCHCH]* has no spin in r²SCAN+rVV10, which would make the slab a stronger magnet. Its energy includes rev-vdW-DF2's change with spin less the clean slab's, of -0.02 eV. cyclo[CCHCHCHCHCH]* had the program's warning on its electronic state: unconfirmed state. The top has no spin in r²SCAN+rVV10, which would make the slab a stronger magnet. Its energy includes rev-vdW-DF2's change with spin less the clean slab's, of -0.01 eV. The top had the program's warning on its electronic state: unconfirmed state. ", "rev-vdW-DF2": 1.46, "r²SCAN+rVV10": 1.55, "optB88-vdW": 1.33, "RPBE": 1.0}, {"member": "γ-TiAl(110)", "note": "Ti(C6H6)* has a moment, but r²SCAN+rVV10 would make the whole slab a magnet. So that method ran without spin, and its energy includes rev-vdW-DF2's change with spin, of -0.01 eV. Ti(C6H6)* has a moment in RPBE that differs from rev-vdW-DF2's by over 2 μB, so that energy may include the slab's own magnetism. The top had the program's warning on its electronic state: unconfirmed state.", "rev-vdW-DF2": 0.16, "r²SCAN+rVV10": 0.22, "optB88-vdW": 0.16, "RPBE": 0.11}]}]}